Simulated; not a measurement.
{"formula": "Mg2MnO3", "space_group": "Immm", "property": "Bader charges", "method": {"name": "r²SCAN+U (U = 1.7 eV on Mn), with Bader's analysis of the density", "program": "our DFT code", "known_error": "In our tests on over 100 crystals, our DFT code's and VASP's mean charges of an element differed by 0.01 e in the median, and by about 0.3 e at most, in perchlorates, where our DFT code's match a calculation with all the electrons."}, "notes": ["A Bader charge is not an oxidation state: in a salt it's usually smaller, and in an alloy it also counts how the atoms share the space.", "Our own script averages the atoms' charges, and gives any maximum of the density on a bond between two like atoms of a non-metal or metalloid to those atoms.", "The remaining notes are on the crystal's structure and ground state.", "In our tests on oxides of divalent Mn or Ni, the gap in r²SCAN with a U was mostly too narrow, by up to 1.8 eV.", "r²SCAN+U can choose the wrong magnetic order, or give one to a crystal that really has none."], "caution": "The crystal's structure or ground state is in some doubt; see the notes after the results.", "values": {"mean_charges_e": {"Mg": 1.75, "Mn": 1.47, "O": -1.65}, "mean_basin_volumes_Å3": {"Mg": 4.6, "Mn": 9.2, "O": 13.7}}, "structure": {"cell": {"a": 3.022, "b": 4.298, "c": 9.141}, "sites": [["Mg", "4i", 0, 0, 0.3328], ["Mn", "2a", 0, 0, 0], ["O", "2d", 0.5, 0, 0.5], ["O", "4j", 0.5, 0, 0.1759]], "relaxed_in": "r²SCAN+U (U = 1.7 eV on Mn)", "starting_structure": "a calculated one from the Open Quantum Materials Database"}, "ground_state": {"method": "r²SCAN+U", "program": "our DFT code", "energy_above_hull_meV_per_atom": 22, "magnetic_order": "antiferromagnetic"}, "notes_on_the_results": {"notes": ["The remaining notes are on the crystal's structure and ground state.", "Another structure of this formula, one from OQMD in space group P-3m1, lies 6 meV per atom below the crystal."]}, "run_times": {"this_property": ["Our DFT code, r²SCAN+U single point with Bader charges (12 atoms, 288 k-points, spin-polarised): 16 s on 16 vCPUs (AMD EPYC)."]}}